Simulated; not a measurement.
{"subject": "Diffusion of one Ga adatom on TiN(111), with a full layer of F in the places of the next N", "series": ["Adatoms on TiN(111), with a full layer of F in the places of the next N, in which the adatom changes"], "substrate": "The cell has Ti₄₈F₁₂N₃₆O₁₂ and one adatom, in 10.35 × 10.35 Å at 120°, and is 24.9 Å high. The slab was cut from the bulk crystal, with 7 atomic layers, of which 4 are Ti. The lowest 3 are held at the bulk's places. A held layer of O covers its back. Its lattice constants are r²SCAN+rVV10's. The full, ordered layer is an idealised ending. The clean slab was relaxed in each semilocal method, also from one random shake, which found nothing lower by over 0.02 eV.", "method": {"r²SCAN+rVV10": "Plane-wave PAW in the DFT code, with a cutoff of 570 eV (the middle of a smooth one), 3 × 3 k-points centred on Γ, Gaussian smearing of 0.15 eV extrapolated to zero, and a dipole correction. Sites and saddles were run without spin, unless a test of each found a lower magnetic state. Each site and saddle is converged to 0.03 eV/Å on DFT's own forces, and each saddle's DFT curvature along its path is negative or nearly zero, unless a doubt says otherwise. Forces had an SCF tolerance of 1e-6 eV an atom, which is looser than the default. Each energy had the default, and the program's search for lower electronic states.", "rev-vdW-DF2": "Converged in the same way in the same cell, with a cutoff of 510 eV. Its points began at r²SCAN+rVV10's, and it had no search of its own for other sites or paths.", "RPBE": "Converged in the same way in the same cell, with a cutoff of 510 eV. Its points began at r²SCAN+rVV10's, and it had no search of its own for other sites or paths.", "search": "The learned potential PET-MAD-S v1.6.0 and then PET-OMAD-S v1.0.0, corrected to this case's 33 r²SCAN+rVV10 points, proposed the structures. From 6 unlike places it found 3 sites and traced 3 paths between sites. Exchange with the surface's atoms isn't covered. Every energy here is DFT's, but which sites a saddle joins, and the stability of each point in other directions, rest on that corrected potential. Two uncorrected potentials also relaxed starts on and between the surface's caps. DFT tried 3 proposals of theirs, which gave no site under the lowest until then.", "left_out": "The energies have no zero-point or thermal part, and no spin–orbit coupling. The cell is neutral, and the surface has no defects but those named."}, "known_errors": ["Against 87 measured barriers on flat faces, mostly of metals, r²SCAN+rVV10's median error is 26% (0.08 eV), more often too high than too low, which misses our mark of 20%. Between cases that share an adatom or a substrate and differ by over 0.1 eV, it has the right order in 169 of 186 pairs, with a mean error of 47% of the mean difference. The measurements have errors too, and those of different laboratories sometimes differ severalfold. Only 9 of them aren't on metals (Ge(001), Si(001), TiO2(110), graphene), and there the median error is 31% (0.09 eV), or 26% in PBEsol.", "Against 26 measured adsorption energies of metal atoms, nearly all on metals, r²SCAN+rVV10's median error is 26% (0.53 eV; always guessing the measured median gives 15%), and it binds too strongly in 21. That misses our mark of 10%.", "A harder search from other starts, begun on another potential, was made for 19 random cases of this sort (4 slower ones, on the less symmetric faces above all, had not ended, and may do worse). It changed 1 of 18 barriers by over 0.03 eV (+0.12 eV), and 3 more had a value in only one of the searches. Rearranged structures are only met by chance, and it met one over 0.1 eV below the usual search's lowest in 4 of those cases. In one its lowest site was 0.1 eV (3%) lower.", "Thicker or wider slabs of this sort weren't tried with an adatom."], "meanings": "An adsorption energy is from the clean slab and the free atom, and is negative where the atom binds. A barrier for hopping is the highest saddle on the lowest route that was found from the adatom's lowest site to a copy of it, less that site's energy. A structure counts as rearranged, and not as a site, if an atom of the slab has left its place, or if the adatom lies over 2 Å below where it would touch the slab from above (by covalent radii). The capping F isn't counted in that height, so a site may lie between the caps or under them. At a site no such F has come off the slab.", "energies_eV": {"barrier for hopping, in the easiest direction": {"r²SCAN+rVV10": 0.056, "rev-vdW-DF2": 0.044, "RPBE": 0.024}, "adsorption energy": {"r²SCAN+rVV10": -0.801, "rev-vdW-DF2": -1.01, "RPBE": -0.708}}, "agreement_between_methods": ["The barrier for hopping spans 0.032 eV among these 3 methods, or 77% of their mean size.", "The adsorption energy spans 0.302 eV among these 3 methods, or 36% of their mean size.", "They agree on the sign of each energy that more than one of them gives."], "rates_per_second": {"about": "At 25, 100, 250 and 400 °C, for crossing one copy of that saddle from the site that its barrier counts from, by transition-state theory with no tunnelling or recrossing. Every method takes r²SCAN+rVV10's prefactors, which treat the adatom alone, on a held slab, as a quantum harmonic oscillator. The prefactors haven't been checked against measurements, and an error of 0.1 eV in a barrier changes a rate 49-fold at 25 °C and 5.6-fold at 400 °C.", "hopping, in the easiest direction": {"prefactor": "1.4e12, 1.4e12, 1.4e12, 1.4e12 (from vibrations of 1.8, 1.9 and 4.3 THz at the site, and 2.4 and 4.4 THz across the saddle)", "note": "The barrier is under 3 kT from 25 °C in r²SCAN+rVV10, rev-vdW-DF2 and RPBE. The motion is then no longer by separate hops, and the rate is only a scale.", "r²SCAN+rVV10": "1.6e11, 2.4e11, 4.0e11, 5.2e11", "rev-vdW-DF2": "2.5e11, 3.5e11, 5.2e11, 6.4e11", "RPBE": "5.4e11, 6.5e11, 8.1e11, 9.1e11", "fastest_over_slowest": "3.5, 2.7, 2, 1.7"}}, "routes_in_r²SCAN+rVV10": {"barrier for hopping, in the easiest direction": "Routes of this height span the whole plane. On the corrected potential one of them has 2 moves, of 1.7 and 1.7 Å, and advances by (2.6, 1.5) Å."}, "sites_and_saddles_in_r²SCAN+rVV10": {"lowest site": {"nearest_neighbours_A": "2 F at 2.28, 1 F at 2.29, 2 Ti at 3.51, 1 Ti at 3.56", "height_over_the_clean_slab's_outermost_atom_A": 1.78, "most_displaced_atom_of_the_slab": "F, by 0.24 Å", "adatom's_Bader_charge_e": 0.86, "adatom's_Hirshfeld_moment_muB": 0.0, "change_in_the_work_function_eV": -1.17, "atoms_around_the_adatom_A": "Ga 0.00 0.00 0.00; F 0.74 1.46 -1.59; F -1.63 0.09 -1.59; F 0.76 -1.32 -1.72; Ti 1.73 0.16 -3.05; Ti -1.01 -1.42 -3.05; Ti -0.92 1.59 -3.06; F -1.75 -2.90 -1.71; F 3.39 0.06 -1.71; F -1.75 3.03 -1.73; N -0.04 0.07 -4.09"}, "saddle of the hop": {"energy_over_the_lowest_site_eV": 0.056, "nearest_neighbours_A": "2 F at 2.17, 1 F at 3.09, 1 F at 3.18, 1 Ti at 3.32, 2 Ti at 3.90", "height_over_the_clean_slab's_outermost_atom_A": 1.9, "most_displaced_atom_of_the_slab": "F, by 0.25 Å", "adatom's_Bader_charge_e": 0.84, "adatom's_Hirshfeld_moment_muB": 0.0, "change_in_the_work_function_eV": -1.3, "adatom's_rough_share_of_the_motion_along_the_path": 0.98, "atoms_around_the_adatom_A": "Ga 0.00 0.00 0.00; F 1.18 -0.68 -1.70; F -1.18 0.68 -1.70; F -1.25 -2.17 -1.81; F 1.27 2.20 -1.92; Ti -0.44 -0.77 -3.20; Ti 2.20 0.69 -3.15; Ti -0.50 2.25 -3.15"}, "other site 1": {"energy_over_the_lowest_site_eV": 0.015, "nearest_neighbours_A": "3 F at 2.30, 1 Ti at 3.16", "height_over_the_clean_slab's_outermost_atom_A": 1.84, "most_displaced_atom_of_the_slab": "F, by 0.22 Å", "adatom's_Bader_charge_e": 0.85, "adatom's_Hirshfeld_moment_muB": 0.0, "change_in_the_work_function_eV": -1.23, "atoms_around_the_adatom_A": "Ga 0.00 0.00 0.00; F -0.79 1.37 -1.66; F 1.59 0.00 -1.66; F -0.79 -1.38 -1.66; Ti 0.00 0.00 -3.16; F 1.71 2.97 -1.88; F -3.43 0.00 -1.88; F 1.71 -2.97 -1.88"}}, "clean_surface": {"work_function_eV": {"r²SCAN+rVV10": 4.28, "rev-vdW-DF2": 4.67, "RPBE": 4.54}, "top_layer's_d_band_centre_from_the_Fermi_level_eV": {"r²SCAN+rVV10": {"Ti": 0.63}}}, "free_atom": {"moment_muB": {"r²SCAN+rVV10": 1.0, "rev-vdW-DF2": 1.0, "RPBE": 1.0}}, "run_times": ["r²SCAN+rVV10 relaxation of a clean slab (108 atoms): 615 s on 16 vCPUs (AMD EPYC).", "search for sites and paths on the learned potential PET-MAD-S v1.6.0 (109 atoms): 357 s on 8 vCPUs (AMD EPYC).", "r²SCAN+rVV10 single points that steer the search in the DFT code, 6 runs (109 atoms): 10 to 21 s each on one H100.", "search for sites and paths on the learned potential PET-OMAD-S v1.0.0, corrected to the DFT points so far, 5 runs (109 atoms): 90 to 301 s each on 8 vCPUs (AMD EPYC, Intel Xeon).", "r²SCAN+rVV10 points that settle a minimum, and its search for lower states, in the DFT code, 6 runs (109 atoms): 55 to 72 s each on one H100.", "r²SCAN+rVV10 points that settle a saddle, and its search for lower states, in the DFT code, 3 runs (109 atoms): 75 to 128 s each on one H100.", "search for sites between the caps, on the learned potential PET-MAD-S v1.6.0 (109 atoms): 76 s on 16 vCPUs (AMD EPYC).", "search for sites between the caps, on the learned potential PET-OMAD-S v1.0.0 (109 atoms): 21 s on 16 vCPUs (Intel Xeon).", "r²SCAN+rVV10 single point of a clean slab, with the search for lower states, in the DFT code (108 atoms): 613 s on 16 vCPUs (AMD EPYC).", "r²SCAN+rVV10 states of a free atom in the DFT code (1 atoms): 394 s on 8 vCPUs (Intel Xeon).", "r²SCAN+rVV10 single points for the adatom's vibrations in the DFT code, 2 runs (109 atoms): 28 s each on one H100.", "rev-vdW-DF2 relaxation of a clean slab, 2 runs (108 atoms): 41 to 285 s each on 16 vCPUs (AMD EPYC).", "rev-vdW-DF2 single point of a clean slab, with the search for lower states, in the DFT code (108 atoms): 246 s on 16 vCPUs (AMD EPYC).", "rev-vdW-DF2 states of a free atom in the DFT code (1 atoms): 200 s on 8 vCPUs (AMD EPYC).", "rev-vdW-DF2 points that settle a saddle, and its search for lower states, in the DFT code (109 atoms): 48 s on one H100.", "rev-vdW-DF2 points that settle a minimum, and its search for lower states, in the DFT code, 3 runs (109 atoms): 41 to 54 s each on one H100.", "RPBE relaxation of a clean slab, 2 runs (108 atoms): 29 to 284 s each on 16 vCPUs (AMD EPYC).", "RPBE single point of a clean slab, with the search for lower states, in the DFT code (108 atoms): 239 s on 16 vCPUs (AMD EPYC).", "RPBE states of a free atom in the DFT code (1 atoms): 120 s on 8 vCPUs (Intel Xeon).", "RPBE points that settle a saddle, and its search for lower states, in the DFT code (109 atoms): 59 s on one H100.", "RPBE points that settle a minimum, and its search for lower states, in the DFT code, 3 runs (109 atoms): 33 to 47 s each on one H100."]}